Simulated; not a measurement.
{"formula": "Y2AuAl6Si4", "space_group": "R-3m", "property": "surface energy and work function", "of": {"face": "(1 0 -1 1)", "termination": "Y, with Al at 0.42 Å beneath it as cut"}, "method": {"name": "r²SCAN on a slab", "program": "dft", "known_error": "In our r²SCAN tests, work functions were 0.2 eV too low on average and up to 0.7 (37 faces of 16 crystals), and five elements' mean surface energies within 21% of measurement; compounds' are untested."}, "notes": ["The surface stress is rough: in our test on one face of a metal, it went from 0.8 to 1.9 N/m with the mesh and the thickness.", "The slab is bare and stoichiometric. A learned potential (PET-OMat) chose its cut and starting positions, from which r²SCAN relaxed it. A reconstruction may have been missed, and no other thickness was tried.", "The values leave out spin–orbit coupling."], "structure": {"cell": {"a": 4.182, "c": 50.526}, "sites": [["Y", "6c", 0, 0, 0.4343], ["Au", "3a", 0, 0, 0], ["Al", "6c", 0, 0, 0.0514], ["Al", "6c", 0, 0, 0.1852], ["Al", "6c", 0, 0, 0.3171], ["Si", "6c", 0, 0, 0.1354], ["Si", "6c", 0, 0, 0.2664]], "relaxed_in": "r²SCAN", "starting_structure": "a calculated one, made by putting other elements into a structure from the Materials Project or the Crystallography Open Database and relaxing it with the learned potential PET-OMat", "slab": {"atoms": 39, "thickness_A": 10.8, "surface_cell": {"a": 4.18, "b": 17.01, "gamma": 97.1}}}, "values": {"surface_energy_J_per_m2": 1.22, "work_function_eV": 3.7, "tensile_surface_stress_averaged_over_directions_N_per_m": 0.5, "outer_atoms_move_out_from_slab_middle_A": {"Y": -0.34}}, "ground_state": {"method": "r²SCAN", "program": "dft", "energy_above_hull_meV_per_atom": 0, "magnetic_order": "none"}, "notes_on_the_results": {"notes": ["The cut breaks 8.5 Y–Al (3.39 to 3.48 Å), 8.5 Y–Si (2.96 to 2.97 Å), 5.7 Al–Si (2.50 to 2.54 Å), 2.8 Al–Al (2.92 Å) and 2.8 Au–Al (2.55 Å) bonds per nm², besides 4.2 Al–Al (3.00 to 3.05 Å) contacts, for the two new faces together."]}, "run_times": {"this_property": ["The learned potential PET-OMat, first guess at the structure, which DFT may not use (13 atoms): 8 s on 4 vCPUs (Intel Xeon).", "The learned potential PET-OMat, screening and relaxations of candidate slabs, 5 runs: from 18 s (at most 112 atoms, 1 face) to 5.5 min (at most 112 atoms, 13 faces) on 16 vCPUs, summing to 11 min.", "r²SCAN relaxation in a fixed cell, 3 runs (cell with vacuum): from 13 s (13 atoms, 81 k-points, 5 steps) to 88 s (39 atoms, 27 k-points, 6 steps) on 16 vCPUs, summing to 2.4 min.", "r²SCAN single point (13 atoms, 169 k-points, cell with vacuum): 20 s on 4 vCPUs (Intel Xeon).", "r²SCAN single point, 5 runs: from 22 s (13 atoms, 676 k-points) to 85 s (39 atoms, 52 k-points, cell with vacuum) on 16 vCPUs, summing to 3.9 min.", "Together these used 4.7 vCPU-hours.", "These runs were for 3 cuts of its faces together."]}}